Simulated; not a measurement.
{"formula": "Y3Cu2In", "space_group": "P4/mmm", "property": "optical response and colour of a metal", "method": {"name": "r²SCAN", "program": "dft", "known_error": "In our tests on 21 metals, its reflectance near 633 nm missed the measured one by 4 percentage points in the median, but by 19 to 28 in copper, TiN and AuAl₂, and in an earlier test by 38 in VN."}, "notes": ["The spectrum is that of independent particles, without local fields or spin–orbit coupling. The free electrons' damping isn't calculated, but taken as 0.1 eV. The transitions between bands are smeared by 0.1 eV, and their lifetimes, which would smooth peaks and dips, are left out.", "A reflectance is a flat surface's at normal incidence, and the colour is that of its mirror reflection in daylight. They and ε are means over polarisations. The film is free-standing and has that mean ε, and the sunlight is AM1.5G. The sphere is far smaller than the wavelength, and a value for a range is a mean over photon energy.", "r²SCAN puts the filled d bands of Cu too high, so any transitions from them begin too low, in a true metal by some tenths of an eV.", "The lowest plasmon is taken as the first energy at which ε₁ rises through zero with an ε₂ under 2, or under 5 if that zero is sharp. The strongest peak of energy loss can lie far higher. Over 8 eV ε₁ often grazes zero, so the plasmon can be many eV wide, and another zero could have counted. Its energy hasn't been tested against measurement."], "structure": {"cell": {"a": 3.505, "c": 11.089}, "sites": [["Y", "1a", 0, 0, 0], ["Y", "2g", 0, 0, 0.308], ["Cu", "2h", 0.5, 0.5, 0.1561], ["In", "1d", 0.5, 0.5, 0.5]], "relaxed_in": "r²SCAN", "starting_structure": "a calculated one from the Alexandria database"}, "values": {"unscreened_plasma_energy_of_free_electrons_eV": 4.01, "least_unscreened_plasma_energy_over_polarisations_eV": 3.74, "polarisation_of_plasmon_and_onset": "none, as they are those of the mean ε", "lowest_plasmon_eV": 12.2, "interband_onset_eV": null, "reflectance_percent": {"450 nm": 47, "550 nm": 45, "633 nm": 47, "650 nm": 47}, "permittivity_at_633_nm": {"ε1": 0.71, "ε2": 14}, "interband_ε2": {"0.5 eV": 51, "0.75 eV": 29, "1 eV": 17, "1.25 eV": 16, "1.5 eV": 17, "2 eV": 14, "3 eV": 13, "5 eV": 7.6}, "colour_CIELAB": {"L*": 73, "a*": 2, "b*": -2, "C*": 2}, "sunlight_absorbed_by_an_opaque_piece_percent": 46, "daylight_through_a_10_nm_film_percent": 32, "width_of_hyperbolic_range_eV": 0.0, "absorption_of_a_small_sphere_in_water_um2_per_um3": {"400 to 700 nm": 18, "700 to 1350 nm": 8.1}, "mean_interband_ε2_from_800_to_2500_nm": 23}, "ground_state": {"method": "r²SCAN", "program": "dft", "energy_above_hull_meV_per_atom": 43, "magnetic_order": "none"}, "notes_on_the_results": {"notes": ["The free electrons' plasma energy is 4.01 eV (4.1 across c and 3.7 along c). The mean ε₁ first rises through zero at 1.40 eV, but with an ε₂ of 17 that is too damped to count as a plasmon. The lowest zero that is sharp, or has little loss, is the plasmon at 12.20 eV.", "The mean ε₂ of the transitions between bands is already over 1 at 0.3 eV, the lowest energy that is looked at, so no onset is given. A clear window, in which it stays under 1 just above the plasmon, is looked for only where the plasmon lies under 5 eV.", "At 633 nm, by axis, ε is 2.0 + 13i across c and −1.8 + 16i along c. Depending on the polarisation, it reflects 44% across c and 52% along c, a contrast of 9 points by the unrounded values.", "The absorption of a small sphere of it in water has no strong, clear peak between 0.5 and 5 eV, but rises to 69 μm² per μm³ by 5 eV. The sphere's plasmon needs ε₁ near −3.5 and a small ε₂.", "From 1.80 eV to 2.35 eV, ε₁ is negative for one polarisation and positive for another, and that is the widest of several such stretches. But to count as hyperbolic it has to be larger in size than ε₂ in both, and no such range is 0.05 eV wide. Within that stretch it comes nearest at 1.91 eV, where ε is 1.6 + 13i across c and −2.1 + 17i along c."]}, "run_times": {"this_property": ["r²SCAN single point with independent-particle optics (6 atoms, 432 k-points, 98 bands, k·p interpolation between the k-points): 70 s on 4 vCPUs (AMD EPYC)."]}}